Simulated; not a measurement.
{"material": "amorphous La₀.₉Tm₀.₁O₁.₅ on AlGaAs₂", "family": "amorphous insulators on silicon, germanium and other cubic channels", "design": {"channel": "AlGaAs2", "host": "La", "guest": "Tm", "share": 0.1, "nitrogen": 0}, "what": "one periodic stack of amorphous La₀.₉Tm₀.₁O₁.₅ and AlGaAs₂(001), with two interfaces", "formula": "Al24Ga24La43Tm5As40O84", "method": "A stack is periodic, with two abrupt interfaces on AlGaAs₂(001), and has no native oxide, interlayer, hydrogen or fixed charge. Both of the channel's faces end in Al and Ga. The insulator has just enough extra anions to take the electrons of the faces' cut bonds. The channel is an unstrained, ordered cell of eight atoms, and not a random alloy. The insulator was melted and quenched between the faces by the learned potential PET-MAD, with every mass set to 25 u, under restraints that keep the channel whole, its back bonds free of anions, the anions apart and the film unpolarised. Then r²SCAN relaxed it for up to about eight steps at one k-point, with the channel's inner planes held, and lined up the two sides by the potentials at their atoms. The insulator's edges are medians over 6 cells of the glass alone, which PET-MAD quenched and r²SCAN relaxed. They are from PBE0 with 1/ε∞ of exact exchange, in one snapshot of PET-MAD's zero-point and 300 K vibrations. The channel's edges are HSE06's at r²SCAN's lattice, with the valence edge raised as spin–orbit coupling raises r²SCAN's. The code is our DFT code, but for the channel's lattice and spin–orbit shift and the glass's ε∞, which are VASP's.", "check_against_measurements": {"summary": "This method failed its check, against internal photoemission from one group on 12 channels and photoemission from seven groups on silicon. Between channels, a change in the insulator's conduction edge over the channel's valence edge was 0.68 eV off (root mean square), where 0.5 was allowed and predicting no change gives 0.70. A change of insulator was 0.69 eV off for electrons, against 0.64, and 0.87 for holes, against 0.92. Without silica, both were about twice as far off as predicting no change. Against internal photoemission, the conduction edges of insulators other than silica lay 0.5 eV too low on silicon, on average, and 0.5 eV too high on germanium. Barriers for holes were 0.7 eV too high on average, and Al₂O₃'s and HfO₂'s on silicon 0.9 to 2.3 eV too high. Nine of the alloy channels weren't compared, SiGe among them. The channel's gap, which the barrier for electrons subtracts, is unchecked, as are the density, the permittivity and the bonds.", "properties": {}}, "known_limit": "Where our DFT code holds a lanthanide's 4f shell in the core, it uses pslibrary's PAW files with an added f projector. That projector was set by agreement with VASP, so a repeat in VASP isn't wholly independent.", "caveats": ["The potential feels no long-range field, and it sets where the ions near the interface end up, and so the interface's dipole. Melting eight pairs again in r²SCAN moved their mean barriers by up to 0.7 eV, and the standard errors leave that out.", "A stack has a gap if r²SCAN gives it over 0.3 eV at its one k-point. The others are averaged in, and the mean is unsound if they are the majority.", "The learned potential treated Tm as Lu. DFT has Tm with its 4f shell in the core, so the edges leave out any 4f levels.", "By our own rule, a cell is partly crystallised if its cations' strongest Bragg peak is over half a perfect crystal's. Glassy ones have 0.15 to 0.4 of it, and some lie between.", "The hybrid's gaps of these glasses can miss those of real films by about 2 eV either way. Silica's is 9.9 eV against a measured 8.9 (Afanas'ev and Stesmans, 2000)."], "this_stack": {"electron_barrier_ev": 1.293, "hole_barrier_ev": 2.053, "r2scan_gap_at_one_k_point_ev": 2.185}, "mean_of_all_stacks": {"electron_barrier_ev": 1.108, "hole_barrier_ev": 2.237, "percent_with_a_gap": 100.0}, "partly_crystallised": false, "strongest_bragg_peak_of_the_cations": 0.173, "mean_atom_of_the_channel_faces": {"bonds_to_insulator_anions": 2.0, "bonds_to_insulator_cations": 0.0, "bonds_along_the_face": 0.0, "share_with_under_four_bonds": 0.0}, "largest_force_left_ev_angstrom": 0.064, "quench_ps": 13.8, "structure_from_learned_potential": {"lattice_angstrom": [[11.347, 0.0, 0.0], [0.0, 11.347, 0.0], [0.0, 0.0, 34.137]], "sites_fractional": [["Al", 0.0228, 0.0279, 0.425], ["Ga", 0.2344, 0.2241, 0.421], ["Al", 0.9822, 0.4804, 0.4229], ["Ga", 0.2681, 0.7703, 0.4106], ["Al", 0.4719, 0.9921, 0.4131], ["Ga", 0.7741, 0.277, 0.4165], ["Al", 0.5376, 0.5158, 0.4155], ["Ga", 0.7406, 0.7315, 0.41], ["As", 0.1249, 0.3724, 0.3799], ["As", 0.3716, 0.1338, 0.3727], ["As", 0.1143, 0.8794, 0.3768], ["As", 0.3806, 0.6194, 0.3757], ["As", 0.6317, 0.3734, 0.3728], ["As", 0.8837, 0.1281, 0.3781], ["As", 0.6265, 0.8825, 0.3753], ["As", 0.8853, 0.6182, 0.3745], ["Al", 0.0031, 0.2522, 0.3338], ["Ga", 0.2459, 0.9997, 0.3332], ["Al", 0.0011, 0.7507, 0.3329], ["Ga", 0.2487, 0.4969, 0.3342], ["Al", 0.5018, 0.2521, 0.3318], ["Ga", 0.7552, 0.0051, 0.3335], ["Al", 0.5013, 0.7514, 0.333], ["Ga", 0.7545, 0.502, 0.3318], ["As", 0.1246, 0.125, 0.2909], ["As", 0.3754, 0.375, 0.2909], ["As", 0.1246, 0.625, 0.2909], ["As", 0.3754, 0.875, 0.2909], ["As", 0.6246, 0.125, 0.2909], ["As", 0.8754, 0.375, 0.2909], ["As", 0.6246, 0.625, 0.2909], ["As", 0.8754, 0.875, 0.2909], ["Al", 0.0, 0.0, 0.2493], ["Ga", 0.25, 0.25, 0.2493], ["Al", 0.0, 0.5, 0.2493], ["Ga", 0.25, 0.75, 0.2493], ["Al", 0.5, 0.0, 0.2493], ["Ga", 0.75, 0.25, 0.2493], ["Al", 0.5, 0.5, 0.2493], ["Ga", 0.75, 0.75, 0.2493], ["As", 0.1246, 0.375, 0.2078], ["As", 0.3754, 0.125, 0.2078], ["As", 0.1246, 0.875, 0.2078], ["As", 0.3754, 0.625, 0.2078], ["As", 0.6246, 0.375, 0.2078], ["As", 0.8754, 0.125, 0.2078], ["As", 0.6246, 0.875, 0.2078], ["As", 0.8754, 0.625, 0.2078], ["Al", 0.0, 0.25, 0.1662], ["Ga", 0.25, 0.0, 0.1662], ["Al", 0.0, 0.75, 0.1662], ["Ga", 0.25, 0.5, 0.1662], ["Al", 0.5, 0.25, 0.1662], ["Ga", 0.75, 0.0, 0.1662], ["Al", 0.5, 0.75, 0.1662], ["Ga", 0.75, 0.5, 0.1662], ["As", 0.1246, 0.125, 0.1247], ["As", 0.3754, 0.375, 0.1247], ["As", 0.1246, 0.625, 0.1247], ["As", 0.3754, 0.875, 0.1247], ["As", 0.6246, 0.125, 0.1247], ["As", 0.8754, 0.375, 0.1247], ["As", 0.6246, 0.625, 0.1247], ["As", 0.8754, 0.875, 0.1247], ["Al", 0.0046, 0.996, 0.083], ["Ga", 0.2518, 0.2493, 0.0826], ["Al", 0.999, 0.5021, 0.0821], ["Ga", 0.2503, 0.7492, 0.0826], ["Al", 0.4994, 0.9997, 0.0829], ["Ga", 0.7522, 0.2489, 0.0831], ["Al", 0.4997, 0.501, 0.082], ["Ga", 0.7509, 0.7474, 0.0823], ["As", 0.1273, 0.3768, 0.0411], ["As", 0.3773, 0.1249, 0.0387], ["As", 0.1235, 0.8701, 0.0384], ["As", 0.377, 0.6282, 0.0392], ["As", 0.6271, 0.3757, 0.0399], ["As", 0.8836, 0.1229, 0.0423], ["As", 0.619, 0.8674, 0.0415], ["As", 0.8776, 0.6283, 0.0363], ["Al", 0.9869, 0.2661, 0.0008], ["Ga", 0.2705, 0.9743, 0.9995], ["Al", 0.0281, 0.7279, 0.993], ["Ga", 0.2317, 0.5218, 0.9997], ["Al", 0.5361, 0.2218, 0.9991], ["Ga", 0.7421, 0.0049, 0.0068], ["Al", 0.4769, 0.7716, 0.9951], ["Ga", 0.7745, 0.4726, 0.9977], ["La", 0.2015, 0.2942, 0.75], ["O", 0.0559, 0.5509, 0.4604], ["La", 0.2711, 0.247, 0.949], ["O", 0.3771, 0.8714, 0.9757], ["La", 0.5331, 0.7244, 0.7586], ["O", 0.8854, 0.365, 0.9815], ["O", 0.9808, 0.1897, 0.8814], ["O", 0.498, 0.2469, 0.5266], ["O", 0.8935, 0.6722, 0.5315], ["O", 0.0475, 0.0217, 0.6071], ["O", 0.1801, 0.4635, 0.7059], ["La", 0.9792, 0.4196, 0.6918], ["O", 0.6023, 0.1577, 0.6936], ["La", 0.271, 0.5202, 0.4665], ["O", 0.7025, 0.8424, 0.78], ["O", 0.3056, 0.508, 0.5287], ["O", 0.5997, 0.5024, 0.7856], ["Tm", 0.0996, 0.6643, 0.909], ["La", 0.8962, 0.2775, 0.5114], ["O", 0.301, 0.4515, 0.9567], ["O", 0.9149, 0.4301, 0.7564], ["La", 0.5672, 0.5313, 0.664], ["O", 0.5454, 0.7301, 0.6316], ["O", 0.3056, 0.0871, 0.5421], ["La", 0.672, 0.5212, 0.85], ["O", 0.4232, 0.3792, 0.681], ["La", 0.7319, 0.2117, 0.6437], ["O", 0.218, 0.0343, 0.9513], ["O", 0.8449, 0.406, 0.8546], ["O", 0.0944, 0.4882, 0.8877], ["O", 0.5508, 0.6989, 0.958], ["O", 0.8421, 0.9092, 0.7067], ["O", 0.1638, 0.0861, 0.7757], ["O", 0.6996, 0.9859, 0.529], ["O", 0.3301, 0.0252, 0.8344], ["O", 0.5376, 0.1222, 0.7827], ["O", 0.0493, 0.5471, 0.6315], ["O", 0.4855, 0.4426, 0.4561], ["O", 0.2274, 0.7323, 0.4622], ["La", 0.4179, 0.6704, 0.5665], ["O", 0.7086, 0.2135, 0.4623], ["O", 0.7229, 0.7043, 0.8787], ["O", 0.3376, 0.7955, 0.7779], ["O", 0.4882, 0.477, 0.8789], ["La", 0.7518, 0.7316, 0.9431], ["O", 0.8762, 0.1639, 0.5667], ["O", 0.4026, 0.8664, 0.5404], ["O", 0.9769, 0.7758, 0.9467], ["O", 0.7282, 0.5196, 0.9473], ["La", 0.952, 0.3696, 0.9132], ["O", 0.1841, 0.5957, 0.8021], ["O", 0.2879, 0.2584, 0.8821], ["O", 0.7335, 0.0029, 0.6209], ["La", 0.7325, 0.5965, 0.4949], ["O", 0.1472, 0.1016, 0.4417], ["O", 0.6611, 0.2185, 0.8673], ["O", 0.412, 0.648, 0.7066], ["O", 0.2574, 0.742, 0.6148], ["La", 0.2861, 0.4525, 0.846], ["O", 0.8687, 0.7545, 0.6195], ["Tm", 0.8667, 0.7567, 0.7441], ["La", 0.0049, 0.0373, 0.7361], ["O", 0.1263, 0.622, 0.9748], ["La", 0.516, 0.3056, 0.7414], ["La", 0.5894, 0.3997, 0.5666], ["La", 0.2748, 0.2884, 0.5403], ["La", 0.835, 0.8243, 0.8352], ["O", 0.5896, 0.5946, 0.5392], ["O", 0.0052, 0.7116, 0.8569], ["O", 0.9981, 0.6606, 0.7108], ["La", 0.4677, 0.1851, 0.8459], ["Tm", 0.7487, 0.5102, 0.7493], ["O", 0.8248, 0.6316, 0.7951], ["La", 0.7291, 0.9878, 0.4655], ["La", 0.2897, 0.9411, 0.4888], ["O", 0.305, 0.2851, 0.4661], ["O", 0.677, 0.3982, 0.7063], ["O", 0.1238, 0.8779, 0.5253], ["Tm", 0.5084, 0.2526, 0.4669], ["O", 0.3952, 0.9986, 0.6216], ["O", 0.374, 0.3272, 0.7986], ["O", 0.512, 0.0576, 0.4575], ["La", 0.1549, 0.1468, 0.8419], ["La", 0.2218, 0.9383, 0.5837], ["O", 0.071, 0.2969, 0.5451], ["O", 0.9381, 0.9793, 0.4641], ["La", 0.9921, 0.5135, 0.8154], ["La", 0.8302, 0.189, 0.834], ["La", 0.3591, 0.0043, 0.7652], ["O", 0.1247, 0.339, 0.8144], ["O", 0.6372, 0.6208, 0.4305], ["La", 0.3887, 0.8255, 0.6656], ["O", 0.0536, 0.2201, 0.9574], ["O", 0.351, 0.1694, 0.7221], ["La", 0.677, 0.0196, 0.7436], ["O", 0.7943, 0.7785, 0.4593], ["O", 0.5173, 0.8945, 0.7196], ["La", 0.7151, 0.827, 0.6559], ["O", 0.7079, 0.6637, 0.7134], ["O", 0.6405, 0.1187, 0.9864], ["O", 0.4403, 0.4958, 0.6063], ["O", 0.4907, 0.0352, 0.8976], ["La", 0.1628, 0.8084, 0.8242], ["O", 0.1197, 0.9621, 0.8772], ["O", 0.7903, 0.4273, 0.5356], ["O", 0.3721, 0.8859, 0.4264], ["La", 0.8669, 0.9646, 0.5726], ["La", 0.2613, 0.4667, 0.6411], ["La", 0.2157, 0.6566, 0.7365], ["O", 0.876, 0.3835, 0.4417], ["La", 0.6669, 0.0777, 0.9178], ["La", 0.4085, 0.1811, 0.6556], ["O", 0.7111, 0.461, 0.6183], ["La", 0.9941, 0.0148, 0.9251], ["O", 0.9918, 0.8479, 0.7818], ["O", 0.5618, 0.2164, 0.6067], ["Tm", 0.038, 0.2123, 0.6014], ["La", 0.5183, 0.0495, 0.5616], ["La", 0.057, 0.7447, 0.652], ["O", 0.0461, 0.2264, 0.7135], ["La", 0.8783, 0.5532, 0.5896], ["O", 0.8222, 0.0029, 0.8745], ["O", 0.2293, 0.2798, 0.615], ["O", 0.4802, 0.279, 0.9558], ["O", 0.7899, 0.9453, 0.9582], ["La", 0.5031, 0.4899, 0.9444], ["O", 0.1986, 0.8288, 0.696], ["O", 0.2505, 0.736, 0.8838], ["O", 0.9229, 0.3004, 0.6386], ["La", 0.3272, 0.9203, 0.9042], ["O", 0.8513, 0.0934, 0.775], ["La", 0.0123, 0.7585, 0.4842]]}, "structure_after_r2scan": {"lattice_angstrom": [[11.347, 0.0, 0.0], [0.0, 11.347, 0.0], [0.0, 0.0, 34.137]], "sites_fractional": [["Al", 0.0218, 0.0252, 0.424], ["Ga", 0.2308, 0.223, 0.4201], ["Al", 0.9814, 0.4784, 0.4226], ["Ga", 0.2658, 0.768, 0.411], ["Al", 0.4694, 0.9886, 0.4119], ["Ga", 0.7727, 0.2765, 0.4158], ["Al", 0.5352, 0.5145, 0.4151], ["Ga", 0.7385, 0.7299, 0.41], ["As", 0.1229, 0.3711, 0.3789], ["As", 0.37, 0.1329, 0.3722], ["As", 0.1148, 0.878, 0.3761], ["As", 0.3785, 0.6182, 0.3753], ["As", 0.6306, 0.3731, 0.3723], ["As", 0.8825, 0.1277, 0.3774], ["As", 0.6258, 0.8808, 0.3744], ["As", 0.8836, 0.6175, 0.3744], ["Al", 0.0019, 0.2513, 0.3337], ["Ga", 0.2456, 0.9987, 0.3331], ["Al", 0.0002, 0.7496, 0.333], ["Ga", 0.2477, 0.4956, 0.3343], ["Al", 0.5009, 0.251, 0.3319], ["Ga", 0.7549, 0.0045, 0.3334], ["Al", 0.4998, 0.75, 0.3331], ["Ga", 0.7537, 0.5015, 0.3318], ["As", 0.1246, 0.125, 0.2909], ["As", 0.3754, 0.375, 0.2909], ["As", 0.1246, 0.625, 0.2909], ["As", 0.3754, 0.875, 0.2909], ["As", 0.6246, 0.125, 0.2909], ["As", 0.8754, 0.375, 0.2909], ["As", 0.6246, 0.625, 0.2909], ["As", 0.8754, 0.875, 0.2909], ["Al", 0.0, 0.0, 0.2493], ["Ga", 0.25, 0.25, 0.2493], ["Al", 0.0, 0.5, 0.2493], ["Ga", 0.25, 0.75, 0.2493], ["Al", 0.5, 0.0, 0.2493], ["Ga", 0.75, 0.25, 0.2493], ["Al", 0.5, 0.5, 0.2493], ["Ga", 0.75, 0.75, 0.2493], ["As", 0.1246, 0.375, 0.2078], ["As", 0.3754, 0.125, 0.2078], ["As", 0.1246, 0.875, 0.2078], ["As", 0.3754, 0.625, 0.2078], ["As", 0.6246, 0.375, 0.2078], ["As", 0.8754, 0.125, 0.2078], ["As", 0.6246, 0.875, 0.2078], ["As", 0.8754, 0.625, 0.2078], ["Al", 0.0, 0.25, 0.1662], ["Ga", 0.25, 0.0, 0.1662], ["Al", 0.0, 0.75, 0.1662], ["Ga", 0.25, 0.5, 0.1662], ["Al", 0.5, 0.25, 0.1662], ["Ga", 0.75, 0.0, 0.1662], ["Al", 0.5, 0.75, 0.1662], ["Ga", 0.75, 0.5, 0.1662], ["As", 0.1246, 0.125, 0.1247], ["As", 0.3754, 0.375, 0.1247], ["As", 0.1246, 0.625, 0.1247], ["As", 0.3754, 0.875, 0.1247], ["As", 0.6246, 0.125, 0.1247], ["As", 0.8754, 0.375, 0.1247], ["As", 0.6246, 0.625, 0.1247], ["As", 0.8754, 0.875, 0.1247], ["Al", 0.0032, 0.9972, 0.083], ["Ga", 0.2508, 0.2501, 0.0827], ["Al", 0.9976, 0.5027, 0.0821], ["Ga", 0.2483, 0.7507, 0.0829], ["Al", 0.4986, 0.0003, 0.0826], ["Ga", 0.7506, 0.2501, 0.0832], ["Al", 0.498, 0.5024, 0.082], ["Ga", 0.7492, 0.7486, 0.0823], ["As", 0.1251, 0.3767, 0.0416], ["As", 0.3742, 0.125, 0.0393], ["As", 0.1208, 0.8704, 0.0391], ["As", 0.373, 0.6292, 0.0402], ["As", 0.6239, 0.376, 0.0408], ["As", 0.8805, 0.1235, 0.0428], ["As", 0.6167, 0.8678, 0.0415], ["As", 0.8738, 0.6279, 0.0375], ["Al", 0.9824, 0.2677, 0.0017], ["Ga", 0.2665, 0.9748, 0.9995], ["Al", 0.0213, 0.7286, 0.9945], ["Ga", 0.227, 0.5242, 0.0001], ["Al", 0.5314, 0.224, 1.0], ["Ga", 0.7385, 0.007, 0.0063], ["Al", 0.4714, 0.772, 0.9959], ["Ga", 0.769, 0.4742, 0.9983], ["La", 0.177, 0.2952, 0.7503], ["O", 0.0557, 0.5509, 0.4593], ["La", 0.2642, 0.2485, 0.9498], ["O", 0.3726, 0.8719, 0.9763], ["La", 0.5146, 0.7366, 0.7581], ["O", 0.8802, 0.3666, 0.983], ["O", 0.964, 0.1881, 0.8828], ["O", 0.4901, 0.2433, 0.5263], ["O", 0.8831, 0.6678, 0.5319], ["O", 0.0244, 0.0231, 0.6078], ["O", 0.1628, 0.467, 0.7063], ["La", 0.9653, 0.4292, 0.6915], ["O", 0.5837, 0.1645, 0.6947], ["La", 0.2715, 0.52, 0.4673], ["O", 0.6862, 0.8476, 0.7792], ["O", 0.3046, 0.4973, 0.529], ["O", 0.5971, 0.4536, 0.7862], ["Tm", 0.089, 0.6679, 0.9096], ["La", 0.87, 0.279, 0.5118], ["O", 0.296, 0.4543, 0.9574], ["O", 0.9051, 0.4313, 0.7568], ["La", 0.5411, 0.5403, 0.6653], ["O", 0.5164, 0.7365, 0.6324], ["O", 0.2833, 0.0877, 0.5398], ["La", 0.66, 0.5124, 0.8489], ["O", 0.4068, 0.3843, 0.6818], ["La", 0.7048, 0.2606, 0.6474], ["O", 0.2103, 0.0347, 0.9521], ["O", 0.8356, 0.406, 0.8555], ["O", 0.0826, 0.491, 0.8891], ["O", 0.5447, 0.6966, 0.9595], ["O", 0.8232, 0.9096, 0.7051], ["O", 0.1423, 0.0853, 0.7769], ["O", 0.6926, 0.9869, 0.5259], ["O", 0.3161, 0.0291, 0.8357], ["O", 0.5242, 0.1259, 0.7831], ["O", 0.0341, 0.5558, 0.6313], ["O", 0.4861, 0.4421, 0.4563], ["O", 0.2257, 0.7318, 0.4625], ["La", 0.4033, 0.6856, 0.5695], ["O", 0.7048, 0.214, 0.461], ["O", 0.7065, 0.701, 0.8788], ["O", 0.3158, 0.8022, 0.7778], ["O", 0.4728, 0.4761, 0.8777], ["La", 0.7431, 0.7319, 0.942], ["O", 0.8557, 0.1651, 0.567], ["O", 0.3991, 0.8755, 0.5414], ["O", 0.9677, 0.7771, 0.9489], ["O", 0.7228, 0.5194, 0.948], ["La", 0.9415, 0.3694, 0.9136], ["O", 0.1677, 0.5982, 0.8022], ["O", 0.2744, 0.2601, 0.8834], ["O", 0.684, 0.986, 0.6113], ["La", 0.7142, 0.606, 0.4969], ["O", 0.147, 0.0978, 0.4401], ["O", 0.6491, 0.2268, 0.8679], ["O", 0.3901, 0.6561, 0.7079], ["O", 0.236, 0.7572, 0.6162], ["La", 0.2681, 0.4537, 0.8467], ["O", 0.8448, 0.7562, 0.6186], ["Tm", 0.8419, 0.758, 0.7434], ["La", 0.9908, 0.0352, 0.7338], ["O", 0.1206, 0.6246, 0.9763], ["La", 0.4968, 0.3051, 0.7423], ["La", 0.5568, 0.4084, 0.5648], ["La", 0.255, 0.2852, 0.539], ["La", 0.815, 0.8247, 0.8355], ["O", 0.5707, 0.6084, 0.5408], ["O", 0.9875, 0.714, 0.8585], ["O", 0.9721, 0.6587, 0.7098], ["La", 0.4557, 0.192, 0.846], ["Tm", 0.7346, 0.5028, 0.749], ["O", 0.7955, 0.6275, 0.7958], ["La", 0.7261, 0.988, 0.4633], ["La", 0.2852, 0.941, 0.4886], ["O", 0.2995, 0.2868, 0.4647], ["O", 0.6736, 0.3983, 0.701], ["O", 0.1199, 0.8728, 0.5248], ["Tm", 0.5019, 0.2498, 0.4666], ["O", 0.3748, 0.0037, 0.623], ["O", 0.3502, 0.3239, 0.799], ["O", 0.5095, 0.0568, 0.4554], ["La", 0.1408, 0.1497, 0.8429], ["La", 0.2031, 0.9492, 0.5834], ["O", 0.0502, 0.2959, 0.544], ["O", 0.9365, 0.974, 0.462], ["La", 0.9755, 0.5176, 0.8159], ["La", 0.8169, 0.1906, 0.8334], ["La", 0.3413, 0.0103, 0.7665], ["O", 0.1035, 0.3403, 0.8159], ["O", 0.6335, 0.6205, 0.4296], ["La", 0.3617, 0.8354, 0.6671], ["O", 0.047, 0.2203, 0.9582], ["O", 0.3289, 0.1715, 0.7226], ["La", 0.6633, 0.0264, 0.7424], ["O", 0.7891, 0.7782, 0.4591], ["O", 0.4973, 0.9009, 0.7208], ["La", 0.6895, 0.8318, 0.6534], ["O", 0.6789, 0.6624, 0.7156], ["O", 0.6377, 0.123, 0.9874], ["O", 0.4163, 0.5078, 0.6083], ["O", 0.482, 0.0378, 0.8973], ["La", 0.1445, 0.8114, 0.8242], ["O", 0.1064, 0.962, 0.8779], ["O", 0.7619, 0.4309, 0.5352], ["O", 0.3716, 0.8821, 0.4257], ["La", 0.845, 0.9625, 0.5725], ["La", 0.2398, 0.4669, 0.6398], ["La", 0.1935, 0.6612, 0.7365], ["O", 0.8763, 0.3801, 0.4408], ["La", 0.6562, 0.0851, 0.9179], ["La", 0.3891, 0.1854, 0.6556], ["O", 0.683, 0.463, 0.6179], ["La", 0.9826, 0.0164, 0.9257], ["O", 0.9717, 0.8413, 0.7819], ["O", 0.5388, 0.2302, 0.6081], ["Tm", 0.0137, 0.216, 0.6007], ["La", 0.5191, 0.049, 0.5646], ["La", 0.0335, 0.7524, 0.6513], ["O", 0.029, 0.2238, 0.7106], ["La", 0.8588, 0.5478, 0.5903], ["O", 0.8039, 0.0044, 0.8733], ["O", 0.2101, 0.2804, 0.6135], ["O", 0.4756, 0.2809, 0.9568], ["O", 0.784, 0.9499, 0.9575], ["La", 0.4958, 0.4908, 0.943], ["O", 0.1705, 0.8365, 0.6976], ["O", 0.2391, 0.7391, 0.8836], ["O", 0.903, 0.3268, 0.6345], ["La", 0.3167, 0.9242, 0.9032], ["O", 0.837, 0.0976, 0.7736], ["La", 0.006, 0.7543, 0.4852]]}, "definitions": "The barrier for holes is the channel's valence edge less the insulator's, and that for electrons is the insulator's conduction edge less the channel's. By our own rule, the glass's valence edge passes over one filled level for every 20 anions, which in oxides usually puts it 0.2 to 0.7 eV under the highest, and with nitrogen can put it further. Its conduction edge passes over up to as many empty levels that are spread over fewer than ten atoms.", "run_times": ["r²SCAN and HSE06 on the channel's crystal in our DFT code (8 atoms): 41 s on 16 vCPUs (AMD EPYC).", "melt, quench and vibrations of the glass with PET-MAD, 6 runs (95 atoms): 990 to 1,668 s each on 4 vCPUs (AMD EPYC, Intel Xeon).", "r²SCAN relaxation of the glass in our DFT code, 6 runs (95 atoms): 172 to 1,456 s each on 16 vCPUs (AMD EPYC, Intel Xeon).", "levels of the glass in our DFT code, once with HSE06 and twice with dielectric-dependent PBE0, 6 runs (95 atoms): 275 to 495 s each on 16 vCPUs (AMD EPYC, Intel Xeon).", "melt and quench of the insulator on the channel with PET-MAD, 10 runs (220 atoms): 492 to 1,166 s each on 16 vCPUs (AMD EPYC, Intel Xeon).", "r²SCAN relaxation of the stack in our DFT code, 10 runs (220 atoms): 289 to 1,068 s each on 16 vCPUs (AMD EPYC, Intel Xeon)."]}